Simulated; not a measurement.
{"formula": "Ba2InOsO6", "space_group": "Fm-3m", "property": "quasiparticle band gap", "method": {"name": "G₀W₀ from r²SCAN, without phonons or spin–orbit coupling", "program": "VASP 6.6.1", "known_error": "We have no test on such magnets, and in our tests on 16 magnetic insulators of 3d metals, G₀W₀ from r²SCAN missed the measured gap, mostly an optical one, by 0.35 eV on average and by 1.1 at worst, and was usually too narrow."}, "notes": ["Whether the gap is direct is judged in the zone of the magnetic cell, which is twice as large as the crystal's primitive cell and folds its bands.", "VASP gives the quasiparticle levels, in the ground state's magnetic order, and our own scripts extrapolate them in k-points and basis and interpolate them between k-points.", "The remaining notes are on the crystal's structure and ground state.", "The magnetic orders were compared without spin–orbit coupling, which is strong on Os, and can change which is lowest.", "r²SCAN can choose the wrong magnetic order, or give one to a crystal that really has none."], "structure": {"cell": {"a": 8.237}, "sites": [["Ba", "8c", 0.25, 0.25, 0.25], ["In", "4a", 0, 0, 0], ["Os", "4b", 0.5, 0.5, 0.5], ["O", "24e", 0.2608, 0, 0]], "relaxed_in": "r²SCAN", "starting_structure": "a calculated one from the Materials Cloud three-dimensional crystals database, as copied in the data set Massive Atomic Diversity"}, "values": {"band_gap_eV": 2.26, "gap_type": "indirect", "least_direct_gap_eV": 2.5, "numerical_error_eV": 0.16, "band_gap_with_spin_orbit_eV": null, "band_gap_in_r²SCAN_eV": 1.2, "quasiparticle_weight_at_valence_top": 0.75, "quasiparticle_weight_at_conduction_bottom": 0.76}, "ground_state": {"method": "r²SCAN", "program": "our DFT code", "energy_above_hull_meV_per_atom": 0, "band_gap_eV": 1.17, "band_gap_with_spin_orbit_eV": 1.17, "magnetic_order": "antiferromagnetic"}, "notes_on_the_results": {"notes": ["By their charge within the atoms' spheres, the states at the top are 46% Os d and 39% O p, and those at the bottom 61% Os d and 16% O p. In these runs r²SCAN's own gap is 1.20 eV. The electrons' permittivity ε∞, in the RPA on r²SCAN's orbitals, is 5.0 on the finest mesh. The quasiparticles' weights Z are 0.75 at the top and 0.76 at the bottom.", "Convergence: meshes of 2, 8 and 18 k-points, with the screening and the empty bands cut off at 100 eV, put the two edge states 2.23 eV apart. Extrapolating the mesh changes that by +0.01 eV, and extrapolating the basis by +0.03 eV. These steps are numerical, and only their sum is G₀W₀'s gap. The basis's effect was found on a coarse mesh, in the chemical cell with parallel spins, with cutoffs of up to 390 eV, and carried to these states by a fit on their orbitals. The gap's numerical error is about ±0.16 eV, mostly from the basis.", "With spin–orbit coupling and the spins along c, the gap is 2.10 eV. The shifts are those of like states in self-consistent r²SCAN+U, at the edges' k-points and others near them in energy. That run has a U of 4 eV, starts from the collinear filling of the d orbitals, and tries no other. These values with the coupling are unsure, since on Os the coupling may be strong enough to reorder a shell or to bring another level to the gap, which such shifts would miss.", "Spin–orbit coupling on Os could move the gap by tenths of an eV or more, either way. Spin–orbit coupling on In can narrow the gap by tenths of an eV or more where its p or d states form a band edge, above all a degenerate one."]}, "run_times": {"this_property": ["Our DFT code, r²SCAN single point with band energies (20 atoms, 150 k-points, bands at 4 k-points, spin-polarised): 6 s on 16 vCPUs (AMD EPYC)."]}}